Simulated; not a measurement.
{"material": "amorphous Ta₅₇Hf₂₃Nb₂₀ oxide", "family": "optical oxide films and glasses", "design": {"base": "Ta", "second": "Nb", "second_percent": 20, "third": "Hf", "third_percent": 23, "fourth": null, "fourth_percent": 0}, "nominal_atomic_percent": {"Hf": 6.79, "Nb": 5.91, "O": 70.46, "Ta": 16.84}, "method": "One cell of this glass, which learned potentials quenched from the melt and DFT then relaxed. One cell's values scatter about the glass's. Springs kept the hot anions from pairing. So fast a quench leaves more disorder than a real glass has, and the composition may really crystallise or unmix. VASP then calculated the cells in r²SCAN+rVV10 at one k-point, without spin. A cell counts as relaxed if no force is over 0.15 eV/Å. A learned potential proposes how the ions follow a strain or a field, and directions in which it slides are pinned. That can leave one cell's modulus a fifth too high. The moduli are Voigt's averages, an upper bound. Neighbours are counted within 1.32 times the cation's usual distance to its three nearest anions, and their means are over the cations. The mean bond length averages each kind of bond's median. The formation energy is from the elements' crystals and molecules, whose runs had their own cutoff and k-meshes, with no correction. The electrons' responses are plain r²SCAN's. The spectrum is of independent electrons on a finer mesh, with the empty bands raised by HSE06's shift. Tauc's line is fitted where α is 30,000 to 200,000 per cm, and no gap is given where it ends well below the cells' lowest transitions. The index is at 633 nm, from ε∞ in a finite field, with that spectrum's dispersion.", "check_against_measurements": {"summary": "Against measurements on dense films and bulk glasses of oxides and oxynitrides, this method's mean error, and its root-mean-square error in a change, were: density 1% low and 5% (45 cases); Young's modulus 18% low and 21% (29 cases); index 1% high and 3% (34 cases); dielectric constant κ 3% low and 37% (76 cases); Tauc gap 13% low and 23% (31 cases, and 1 with no value). Over amorphous materials of all sorts, they were 1% high and 2% for 50 bond lengths, and 1% high and 13% for 53 coordination numbers. No formation energy or thermal conductivity was compared.", "properties": {"density": {"bar": "met", "least_change_taken_as_resolved": "12%"}, "Young's modulus": {"bar": "missed, with an error in a change of 21% (23% among films), against a bar of 11% and 64% for predicting no change", "least_change_taken_as_resolved": "26%"}, "refractive index": {"bar": "missed, with an error in a change of 4.1% among films, against a bar of 3.5% and 19% for predicting no change", "least_change_taken_as_resolved": "7%"}, "dielectric constant κ": {"bar": "missed, with an error in a change of 37% (45% among films), against a bar of 15% and 90% for predicting no change", "least_change_taken_as_resolved": "57%"}, "Tauc gap": {"bar": "missed, with an error in a change of 23%, against a bar of 9% and 39% for predicting no change", "least_change_taken_as_resolved": "26%"}, "mean bond length": {"bar": "missed, with an error in a change of 2.7% among films, against a bar of 2% and 22% for predicting no change", "least_change_taken_as_resolved": "4%"}, "mean coordination number": {"bar": "missed, with an error in a change of 13% (15% among films), against a bar of 10% and 69% for predicting no change", "least_change_taken_as_resolved": "17%"}}}, "atoms_in_the_cell": {"Hf": 7, "Nb": 5, "O": 69, "Ta": 17}, "density_g_per_cm3": 7.802, "youngs_modulus_gpa": 120.436, "mean_coordination": 6.069, "mean_bond_length_angstrom": 2.014, "formation_energy_ev_per_atom": -3.157, "static_dielectric_constant": 20.198, "refractive_index": 2.169, "tauc_gap_ev": 4.347, "bulk_modulus_gpa": 90.737, "shear_modulus_gpa": 47.09, "electronic_dielectric_constant": 4.508, "hse06_gap_between_levels_at_gamma_ev": 4.319, "failures": [], "structure_from_the_learned_potential": {"cubic_cell_side_angstrom": 10.831, "positions_angstrom": {"Hf": [[5.143, 9.973, 0.838], [1.875, 0.346, 2.691], [10.525, 8.792, 8.67], [3.116, 8.473, 5.378], [8.123, 4.874, 0.668], [1.76, 2.771, 7.867], [10.407, 7.653, 3.919]], "Nb": [[5.514, 6.804, 10.707], [0.147, 0.774, 10.752], [2.161, 8.545, 0.651], [0.121, 4.245, 9.845], [9.035, 0.371, 3.717]], "O": [[8.552, 9.001, 8.008], [4.162, 0.929, 6.381], [6.573, 5.285, 5.757], [9.515, 6.324, 5.274], [9.405, 8.631, 10.483], [0.897, 4.092, 0.962], [5.995, 4.601, 7.86], [1.442, 8.8, 9.819], [3.179, 9.287, 7.25], [8.561, 5.209, 7.613], [6.115, 6.571, 3.687], [7.379, 6.771, 0.894], [6.403, 4.193, 3.44], [7.304, 3.003, 0.974], [3.539, 6.931, 3.977], [8.674, 4.99, 2.611], [3.653, 3.408, 7.926], [8.08, 2.478, 8.129], [6.342, 5.006, 10.445], [2.609, 2.13, 3.148], [8.698, 9.997, 2.188], [2.553, 5.03, 2.52], [1.655, 4.704, 9.061], [10.085, 5.697, 0.115], [4.564, 3.499, 2.17], [6.71, 8.858, 10.729], [3.696, 4.553, 4.68], [8.247, 7.63, 3.738], [5.293, 1.253, 3.809], [5.677, 1.01, 1.228], [6.56, 7.773, 6.026], [8.599, 3.998, 5.272], [0.405, 5.634, 3.445], [6.166, 7.604, 8.68], [7.315, 10.241, 4.667], [9.467, 0.773, 5.552], [2.009, 10.168, 4.574], [6.014, 10.345, 7.314], [4.911, 10.333, 9.608], [1.751, 1.587, 0.951], [10.578, 10.763, 9.217], [5.909, 2.485, 9.606], [7.881, 1.753, 3.263], [6.152, 8.992, 2.349], [4.06, 8.236, 0.146], [7.604, 0.219, 9.648], [1.894, 6.628, 0.276], [1.201, 1.613, 6.332], [3.509, 3.439, 10.736], [3.287, 10.005, 1.72], [1.364, 7.819, 2.343], [4.764, 6.127, 1.442], [10.208, 9.507, 4.411], [0.789, 10.152, 1.126], [9.346, 1.387, 0.388], [8.965, 3.685, 10.079], [4.84, 9.422, 4.8], [0.647, 2.389, 9.672], [4.378, 5.932, 9.403], [1.196, 4.807, 5.984], [4.009, 6.881, 6.553], [0.015, 0.898, 3.375], [2.586, 1.012, 8.649], [10.629, 3.79, 7.818], [9.898, 7.361, 1.908], [10.769, 6.842, 7.973], [0.422, 9.621, 6.962], [1.343, 7.376, 5.15], [6.616, 2.156, 6.004]], "Ta": [[0.649, 6.049, 1.518], [6.182, 2.352, 2.463], [3.929, 10.767, 8.019], [8.418, 8.429, 1.15], [4.7, 5.282, 3.207], [6.963, 9.495, 8.744], [6.487, 8.531, 4.181], [10.286, 5.461, 6.87], [7.737, 2.083, 9.95], [7.486, 3.747, 6.809], [0.421, 0.053, 5.646], [2.067, 5.609, 4.501], [4.706, 3.987, 9.353], [5.69, 6.496, 7.117], [7.863, 5.548, 4.194], [2.628, 3.224, 1.589], [5.785, 0.6, 5.482]]}}, "structure_relaxed_by_dft": {"cubic_cell_side_angstrom": 10.785, "positions_angstrom": {"Hf": [[5.136, 9.928, 0.839], [1.886, 0.361, 2.711], [10.46, 8.748, 8.662], [3.091, 8.437, 5.37], [8.084, 4.85, 0.658], [1.727, 2.761, 7.829], [10.39, 7.645, 3.897]], "Nb": [[5.504, 6.794, 10.618], [0.147, 0.758, 10.724], [2.146, 8.523, 0.673], [0.092, 4.228, 9.78], [9.005, 0.407, 3.711]], "O": [[8.54, 8.992, 7.911], [4.125, 0.93, 6.344], [6.575, 5.237, 5.715], [9.463, 6.357, 5.264], [9.306, 8.593, 10.446], [0.857, 4.068, 0.959], [5.963, 4.508, 7.783], [1.444, 8.818, 9.795], [3.18, 9.219, 7.238], [8.489, 5.226, 7.626], [6.102, 6.558, 3.671], [7.328, 6.726, 0.908], [6.392, 4.189, 3.396], [7.265, 3.005, 0.974], [3.533, 6.901, 3.955], [8.674, 4.968, 2.592], [3.628, 3.364, 7.87], [8.033, 2.422, 8.107], [6.313, 4.982, 10.356], [2.57, 2.156, 3.17], [8.677, 9.987, 2.198], [2.523, 5.021, 2.507], [1.626, 4.694, 8.983], [10.018, 5.674, 0.099], [4.526, 3.465, 2.161], [6.658, 8.789, 10.661], [3.689, 4.504, 4.646], [8.234, 7.603, 3.667], [5.224, 1.223, 3.761], [5.737, 0.991, 1.195], [6.556, 7.719, 6.002], [8.665, 4.02, 5.288], [0.399, 5.619, 3.454], [6.207, 7.555, 8.629], [7.285, 10.21, 4.658], [9.414, 0.772, 5.565], [2.008, 10.12, 4.566], [5.99, 10.312, 7.264], [4.896, 10.296, 9.576], [1.776, 1.563, 0.935], [10.484, 10.726, 9.187], [5.855, 2.447, 9.567], [7.839, 1.779, 3.274], [6.217, 8.944, 2.306], [4.053, 8.178, 0.153], [7.586, 0.183, 9.642], [1.848, 6.616, 0.27], [1.197, 1.623, 6.28], [3.473, 3.468, 10.68], [3.295, 9.966, 1.727], [1.37, 7.793, 2.373], [4.748, 6.069, 1.403], [10.167, 9.489, 4.406], [0.785, 10.096, 1.174], [9.316, 1.383, 0.447], [8.919, 3.639, 10.036], [4.817, 9.37, 4.754], [0.623, 2.38, 9.634], [4.407, 5.935, 9.231], [1.184, 4.781, 5.98], [4.008, 6.828, 6.498], [0.029, 0.929, 3.384], [2.531, 0.988, 8.613], [10.53, 3.738, 7.766], [9.872, 7.354, 1.879], [10.696, 6.798, 7.971], [0.443, 9.573, 6.97], [1.34, 7.347, 5.148], [6.599, 2.166, 5.933]], "Ta": [[0.618, 6.021, 1.525], [6.141, 2.352, 2.463], [3.905, 10.727, 7.99], [8.327, 8.407, 1.195], [4.685, 5.28, 3.172], [6.951, 9.445, 8.68], [6.47, 8.491, 4.196], [10.216, 5.43, 6.835], [7.689, 2.045, 9.944], [7.498, 3.709, 6.791], [0.413, 0.05, 5.645], [2.073, 5.571, 4.499], [4.678, 3.957, 9.297], [5.666, 6.41, 7.107], [7.865, 5.54, 4.174], [2.591, 3.216, 1.582], [5.754, 0.606, 5.446]]}}, "run_times": ["melt and quench on the learned potential PET-MAD-S 1.6 (with VASP's single points, to correct its pressure), 6 runs (98 to 102 atoms): 6,443 to 7,236 s each on 4 vCPUs (AMD EPYC).", "r²SCAN+rVV10 relaxation in VASP, 6 runs (98 to 102 atoms): 611 to 2,812 s each on 16 vCPUs (AMD EPYC, Intel Xeon).", "r²SCAN response to a field in VASP, 4 runs (98 to 102 atoms): 2,091 to 3,770 s each on 16 vCPUs (AMD EPYC, Intel Xeon).", "r²SCAN+rVV10 force constants in VASP, 4 runs (98 to 102 atoms): 605 to 1,443 s each on 16 vCPUs (AMD EPYC, Intel Xeon).", "r²SCAN+rVV10 elastic constants in VASP, 6 runs (98 to 102 atoms): 1,119 to 1,594 s each on 16 vCPUs (AMD EPYC, Intel Xeon).", "HSE06 levels in VASP, 4 runs (98 to 102 atoms): 286 to 396 s each on 16 vCPUs (AMD EPYC).", "r²SCAN optical spectrum in VASP, 4 runs (98 to 102 atoms): 774 to 1,276 s each on 16 vCPUs (AMD EPYC).", "r²SCAN response to a field in VASP (again, by damped steps, as the Born charges had missed their sum rule) (98 atoms): 4,994 s on 16 vCPUs (AMD EPYC)."]}